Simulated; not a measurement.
{"formula": "MgGeN2", "space_group": "I-42d", "property": "point defect", "of": {"defect": "Li on Mg's site"}, "method": {"name": "HSE06 supercell at one k-point, with the atoms held where r²SCAN left them after a search in PBEsol, and corrected for its size", "program": "VASP 6.6.1, with our DFT code for the band gap and the permittivities, and pydefect 0.10.1 for the correction", "known_error": "Only two deep acceptors' levels were checked, which were 0.06 and 0.13 eV deeper than measured; it binds localised holes less deeply than our study in r²SCAN, by up to 2 eV in the widest gaps."}, "notes": ["Charges from +1 to −1 were calculated, in a supercell of 80 atoms whose images lie 9.8 Å apart. There, at one mean-value k-point, away from Γ, VASP relaxed eight defect structures with PBEsol, and then, with r²SCAN, the best at each charge that the defect held. A relaxation stops, often at its first step in the second functional, once it is predicted to gain under 4 meV more in the first or 8 meV in the second, and that gain is counted. One that runs out of steps may have up to 50 meV left. The size correction (after Kumagai and Oba) uses a static permittivity of 8.3 to 9.7 by axis.", "Only the nearest neighbours are listed, so longer bonds may be left out.", "The remaining notes are on the crystal's structure and ground state.", "The gap in r²SCAN is typically 20 to 30% too narrow, by our tests."], "caution": "Some of these results are doubtful; see the notes after them.", "structure": {"cell": {"a": 4.681, "c": 8.559}, "sites": [["Mg", "4a", 0, 0, 0], ["Ge", "4b", 0, 0, 0.5], ["N", "8d", 0.2889, 0.25, 0.125]], "relaxed_in": "r²SCAN", "starting_structure": "a calculated one from the Alexandria database"}, "values": {"host_band_gap_eV": 3.96, "stable_charges": [0, -1], "further_charges_may_be_stable": true, "transition_levels": [{"charges": "0/-1", "above_valence_band_eV": 0.82, "below_conduction_band_eV": 3.13}]}, "ground_state": {"method": "r²SCAN", "program": "our DFT code", "energy_above_hull_meV_per_atom": 27, "magnetic_order": "none"}, "notes_on_the_results": {"notes": ["VASP then ran HSE06 on three of the defect's structures and on the perfect cell, with the atoms held. Those are the states that were stable in r²SCAN or might become so, and the hybrid hasn't tested any other charge. The valence-band top is the perfect cell's highest level, moved by r²SCAN's step from its k-point to the true top, and the gap of 4.0 eV is HSE06's by our DFT code.", "As the Fermi level rises through the gap, the defect's charge goes from 0 to −1. (0/−1) lies 0.82 eV above the valence-band top and 3.13 eV below the conduction-band bottom. No positive state was found to be stable in the gap (but no starting structure put a second hole into the first one's distortion).", "Counting from the valence-band top, the study from r²SCAN's energies, in the same gap, has (0/−1) at 1.03 eV. That study's energy at a charge of 0 isn't plain r²SCAN's, whose self-interaction tends to spread a carrier. The trapped hole's energy is taken from its orbital, as calculated in the same structure without that carrier.", "At a charge of −1, it has 4 N at 2.06 to 2.09 Å, where Mg had 4 N at 2.08 Å. At a charge of 0, with one unpaired electron and 69% of the atoms' spin on one N, it has 4 N at 2.00 to 2.42 Å, where Mg had 4 N at 2.08 Å.", "With self-interaction taken out, the study in r²SCAN traps a hole 1.03 eV from the valence-band top, at a charge of 0. Methods can differ by half an eV or more on such a carrier, even on one structure.", "HSE06 often makes so wide a gap too narrow, by a few tenths of an eV or, in the widest, by over 2 eV, so levels may lie further from one edge or both than is given, and one just inside the true gap may be missed.", "The remaining notes are on the crystal's structure and ground state.", "The crystal lies 27 meV per atom above another structure of this formula, one from the Materials Project in space group Pna2_1."]}, "run_times": {"this_property": ["Our DFT code, r²SCAN single point (8 atoms, 5×5×5 k-mesh): 5 s on 4 vCPUs (AMD EPYC).", "Our DFT code, HSE06 single point with band energies (8 atoms, 75 k-points, bands at 2 k-points): 18 s on 16 vCPUs (AMD EPYC).", "Our DFT code, r²SCAN single point with band energies (8 atoms, 6×6×6 k-mesh, bands at 4 k-points): 6 s on 4 vCPUs (AMD EPYC).", "Our DFT code, r²SCAN DFPT Γ-point phonons, permittivity and Born charges with their ground state (8 atoms, 5×5×5 k-mesh, further k-points of its own for the field's response): 35 s on 4 vCPUs (AMD EPYC).", "pydefect, finite-size charge corrections, 12 runs: 2 to 3 s each on 4 vCPUs, summing to 28 s.", "Its runs, timed or not, include those on the perfect crystal, and the semilocal search for the defect's structures."]}}